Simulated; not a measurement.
{"formula": "Cu10Sn3", "space_group": "P6_3/m", "property": "orbital make-up of the electronic states", "method": {"name": "r²SCAN, with Löwdin's projections of the states", "program": "our DFT code", "known_error": "In our tests on 61 crystals, our DFT code and VASP agreed within 0.05 eV on a centre and 1 point on a share nine times in ten, but another choice of orbitals often changes a share by 10 to 60% of itself, and typically moves a centre by 0.1 eV, or by 0.3 for an early metal's d and 0.7 for a metal's p."}, "notes": ["Our DFT code projects the states on free atoms' orbitals, made orthogonal by Löwdin's method, and our own script averages over energy, so counts and shares are approximate.", "A shell's centre is the mean energy of the middle 80% of its filled states, over all its element's atoms, and its marks are the means around their 10% and 90% points. Its count includes its share of the bonds, so a formally empty shell has one too.", "Energies are from the Fermi level, and states are counted down to −12 eV, or −17 for Sn 5s and Sn 5p. A shell may have gaps between its marks, so its centre is a mean and needn't be a level. Weight in a distant band can pull a mark far out, and the centre too.", "Densities of states are of both spins, and are converged to about 5%, except beside narrow peaks and in dips. Those at the Fermi level are averaged over about 0.1 eV, so beside a steep edge they take in its tail.", "The rest of the states lies in shells that aren't named, such as most elements' outer s, or in no orbital, as between the atoms. Most metals' empty p shells aren't projected on, so their neighbours' counts and shares take in part of that weight.", "These states are calculated without spin–orbit coupling, which would split Sn 5p.", "The remaining notes are on the crystal's structure and ground state.", "A measured crystal that otherwise matches it is reported with a distortion to a lower symmetry, which the calculated one lacks.", "r²SCAN puts grey tin, the reference for Sn, about 0.1 eV per atom too far below white tin, the metal (against the real difference in Mehl et al., arXiv:2010.07168). So a metal's formation energy can be about 0.1 eV too high for each Sn atom, as our fit to measured intermetallics also finds, with a wide scatter. That changes its energy above the hull only where elemental Sn is a competing phase."], "structure": {"cell": {"a": 7.275, "c": 7.867}, "sites": [["Cu", "2b", 0, 0, 0], ["Cu", "2c", "1/3", "2/3", 0.25], ["Cu", "4f", "1/3", "2/3", 0.5768], ["Cu", "12i", 0.0277, 0.3571, 0.0837], ["Sn", "6h", 0.3173, 0.2948, 0.25]], "relaxed_in": "r²SCAN", "starting_structure": "a measured one from the Crystallography Open Database"}, "values": {"filled_shells": {"Cu 3d": {"electrons_per_atom": 9.8, "centre_eV": -3.45, "lower_mark_eV": -4.7, "upper_mark_eV": -2.3}, "Sn 5s": {"electrons_per_atom": 1.5, "centre_eV": -8.34, "lower_mark_eV": -10.6, "upper_mark_eV": -2.1}, "Sn 5p": {"electrons_per_atom": 3.4, "centre_eV": -4.14, "lower_mark_eV": -7.1, "upper_mark_eV": -0.9}}, "states_at_the_fermi_level_per_eV_per_atom": 0.22, "mean_states_per_eV_per_atom_in_ranges_from_the_fermi_level": {"−1.5 to 0 eV": 0.32, "−0.3 to 0 eV": 0.22, "0 to 0.3 eV": 0.2, "0 to 1.5 eV": 0.22}, "shares_at_the_fermi_level_percent": {"Sn 5p": 37, "Cu 3d": 25, "Sn 5s": 6, "the rest": 32}, "states_at_the_fermi_level_per_eV_per_atom_of_its_element": {"Cu 3d": 0.069, "Sn 5s": 0.056, "Sn 5p": 0.35}}, "ground_state": {"method": "r²SCAN", "program": "our DFT code", "energy_above_hull_meV_per_atom": 31, "magnetic_order": "none"}, "notes_on_the_results": {"notes": ["Within 1.5 eV of the Fermi level the density of states, per eV and atom and averaged over about 0.1 eV, is highest (0.50) at −1.30 eV. Within 1.5 eV of the Fermi level it is lowest (0.17) at +1.25 eV.", "The remaining notes are on the crystal's structure and ground state.", "The crystal's relaxation began in space group P6_3 with 26 atoms in the primitive cell, and ended within 0.03 Å of the higher symmetry of space group P6_3/m."]}, "run_times": {"this_property": ["Our DFT code, r²SCAN single point with density of states (26 atoms, 180 k-points, 1,089-point k-mesh for the density of states): 72 s on 16 vCPUs (AMD EPYC)."]}}